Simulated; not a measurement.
{"formula": "CrF3·3H2O", "space_group": "R3m", "property": "orbital make-up of the electronic states", "method": {"name": "r²SCAN+U+rVV10 (U = 1 eV on Cr), with Löwdin's projections of the states", "program": "our DFT code", "known_error": "In our tests on eleven compounds of Cr to Ni, VASP's U, which acts on other orbitals than our DFT code's, gave the d states 1 to 9 points more of the valence edge, in one made the lowest empty state another band's, and moved the d states' centre up by up to 0.4 eV and the anion's p down by up to 0.6 in the five where those were compared, while another choice of orbitals often changes a share by 10 to 60% of itself."}, "notes": ["Our DFT code projects the states on free atoms' orbitals, made orthogonal by Löwdin's method, and our own script averages over energy, so counts and shares are approximate.", "A shell's centre is the mean energy of the middle 80% of its filled states, over all its element's atoms, and its marks are the means around their 10% and 90% points. Its count includes its share of the bonds, so a formally empty shell has one too.", "What a shell has below the lowest energy that is counted, as in the 2s bands of N, O and F, is left out, so its count can be short.", "Energies are from the valence-band top, and states are counted down to −12 eV. A shell may have gaps between its marks, so its centre is a mean and needn't be a level. Weight in a distant band can pull a mark far out, and the centre too.", "The U lowers the filled states of the shell that it acts on and raises the empty ones, so these figures depend on its size.", "The shares of the highest filled and the lowest empty state are means over any states that are degenerate with them. Those within 0.3 eV can differ, since a flatter band nearby can outweigh that state.", "The rest of the states lies in shells that aren't named, such as most elements' outer s, or in no orbital, as between the atoms. Most metals' empty p shells aren't projected on, so their neighbours' counts and shares take in part of that weight.", "The remaining notes are on the crystal's structure and ground state.", "In our tests on oxides, the gap in r²SCAN with a U missed measured ones by 0.5 eV on average, and was about as often too wide as too narrow.", "r²SCAN+U+rVV10 can choose the wrong magnetic order, or give one to a crystal that really has none."], "caution": "The crystal's structure or ground state is in some doubt; see the notes after the results.", "values": {"filled_shells": {"Cr 3d": {"electrons_per_atom": 3.9, "centre_eV": -2.06, "lower_mark_eV": -5.2, "upper_mark_eV": -0.1}, "O 2p": {"electrons_per_atom": 5.0, "centre_eV": -4.55, "lower_mark_eV": -8.2, "upper_mark_eV": -1.8}, "H 1s": {"electrons_per_atom": 0.3, "centre_eV": -7.61, "lower_mark_eV": -8.4, "upper_mark_eV": -5.0}, "F 2p": {"electrons_per_atom": 5.6, "centre_eV": -3.52, "lower_mark_eV": -5.2, "upper_mark_eV": -2.3}}, "shares_within_0.3_eV_of_the_valence_band_top_percent": {"Cr 3d": 65, "O 2p": 17, "F 2p": 14, "the rest": 3}, "shares_within_0.3_eV_of_the_conduction_band_bottom_percent": {"Cr 3d": 72, "F 2p": 10, "O 2p": 9, "H 1s": 1, "the rest": 9}, "shares_of_the_highest_filled_state_percent": {"Cr 3d": 62, "O 2p": 22, "F 2p": 13, "the rest": 2}, "shares_of_the_lowest_empty_state_percent": {"Cr 3d": 73, "F 2p": 8, "O 2p": 7, "H 1s": 1, "the rest": 11}, "other_spins_edge_below_the_valence_band_top_eV": 1.63, "other_spins_edge_above_the_conduction_band_bottom_eV": 0.7, "top_and_bottom_have_opposite_spins": false}, "structure": {"cell": {"a": 7.209, "c": 7.532}, "sites": [["Cr", "3a", 0, 0, 0], ["O", "9b", 0.1281, 0.8719, 0.1559], ["H", "18c", 0.0601, 0.3452, 0.1657], ["F", "9b", 0.2069, 0.7931, 0.5259]], "relaxed_in": "r²SCAN+U+rVV10 (U = 1 eV on Cr)", "starting_structure": "a guess, made by putting other elements into another crystal's structure, and relaxing or resizing it with learned potentials"}, "ground_state": {"method": "r²SCAN+U+rVV10", "program": "our DFT code", "energy_above_hull_meV_per_atom": 0, "magnetic_order": "ferromagnetic", "kind_of_order_is_decided_in_this_method": false}, "notes_on_the_results": {"notes": ["The remaining notes are on the crystal's structure and ground state.", "The magnetic order is undecided, since the lowest states are too close to rank with confidence."]}, "run_times": {"this_property": ["Our DFT code, r²SCAN+U+rVV10 single point with density of states (13 atoms, 5×5×5 k-mesh, 12×12×12 k-mesh for the density of states, spin-polarised): 29 s on 16 vCPUs (Intel Xeon)."]}}